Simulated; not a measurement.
{"formula": "Ba3ScAl2O8", "space_group": "C2/m", "property": "band gap and magnetic moments under pressure", "method": {"name": "r²SCAN, from cells of slightly less and more volume with the shape and atoms relaxed, at 0 K", "program": "dft", "known_error": "In our tests of r²SCAN on nine mostly stiff crystals without moments, the gap's dE/d ln V was on average 1.0 eV from the measured one and its dE/dP 7 meV per GPa, though a soft crystal's error per GPa can be many times that, and those tests say nothing of a magnet's slopes."}, "notes": ["The remaining notes are on the crystal's structure and ground state.", "Where the moments lie on non-metals, the gap in r²SCAN can be far narrower than a hybrid functional's.", "r²SCAN can choose the wrong magnetic order, or give one to a crystal that really has none."], "caution": "The crystal's structure or ground state is in some doubt; see the notes after the results.", "structure": {"cell": {"a": 9.98, "b": 5.725, "c": 7.374, "beta": 93.5}, "sites": [["Ba", "2a", 0, 0, 0], ["Ba", "4i", 0.3313, 0, 0.335], ["Sc", "2c", 0, 0, 0.5], ["Al", "4i", 0.3423, 0, 0.7621], ["O", "4i", 0.1688, 0, 0.701], ["O", "4i", 0.3797, 0, 0.9986], ["O", "8j", 0.0884, 0.2524, 0.3383]], "relaxed_in": "r²SCAN", "starting_structure": "a calculated one from the Alexandria database"}, "values": {"gap_slope_with_pressure_meV_per_GPa": 34.0, "gap_slope_with_log_volume_eV": -3.48, "least_direct_gap_slope_with_log_volume_eV": -3.86, "log_moment_slope_with_log_volume": 0.16, "hydrostatic_bulk_modulus_GPa": 103}, "ground_state": {"method": "r²SCAN", "program": "dft", "energy_above_hull_meV_per_atom": 53, "band_gap_eV": 1.0, "magnetic_order": "ferromagnetic", "kind_of_order_is_decided_in_this_method": false}, "notes_on_the_results": {"notes": ["With 2% less and more volume (steps of 0.02 in ln V), and the shape and atoms relaxed, in the same magnetic order, the pressure changes by +2.14 and −1.96 GPa, which is a bulk modulus of 103 GPa. Each 1% of volume changes a by 0.34%, b by 0.28% and c by 0.37%, and the angles too.", "The r²SCAN gap changes by +72 meV when squeezed and by −68 meV when stretched, so dE/d ln V is −3.48 eV and dE/dP is 34.0 meV per GPa.", "The least direct gap changes by +78 meV when squeezed and by −76 meV when stretched, so its dE/d ln V is −3.86 eV and its dE/dP is 37.6 meV per GPa.", "The integral of the spin density's size, which is 0.08 μB per atom, changes by −0.30% when squeezed and by +0.35% when stretched, so d ln m/d ln V is 0.16. The net moment doesn't change.", "The remaining notes are on the crystal's structure and ground state.", "The crystal's relaxation began in space group P-3m1 with 14 atoms in the primitive cell, and didn't keep that symmetry.", "The magnetic order is undecided, since the lowest states are too close to rank with confidence."]}, "run_times": {"this_property": ["r²SCAN relaxation in a fixed cell, 7 runs (28 atoms, 108 k-points, spin-polarised): from 36 s (3 steps) to 65 s (5 steps) on 16 vCPUs (AMD EPYC), summing to 5.9 min.", "r²SCAN single point, 3 runs (14 atoms, spin-polarised): from 10 s (180 k-points) to 14 s (200 k-points) on 16 vCPUs, summing to 37 s.", "r²SCAN single point with band energies, 3 runs (14 atoms, bands at 60 k-points, spin-polarised): from 14 s (180 k-points) to 16 s (200 k-points) on 16 vCPUs (AMD EPYC), summing to 44 s.", "Together these used 1.9 vCPU-hours."]}}